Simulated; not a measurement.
{"formula": "BiMn(AsO4)2", "space_group": "Imm2", "property": "surface energy and work function", "of": {"face": "(1 1 0)", "termination": "half a plane of O, with half a plane of MnAs at 0.87 Å, half a plane of O at 1.74 Å and 2 O at 2.40 Å beneath it as cut"}, "method": {"name": "r²SCAN on a slab", "program": "dft"}, "notes": ["The cut isn't flat, but goes round some atoms.", "The cut breaks 6.4 Bi–O (2.24 to 2.31 Å) and 6.4 Mn–O (2.15 to 2.29 Å) bonds per nm², for the two new faces together.", "The slab is bare and stoichiometric. A learned potential (PET-OMat) chose its cut and starting positions, from which r²SCAN relaxed it.", "The values leave out spin–orbit coupling.", "The remaining notes are on the crystal's structure and ground state.", "Without a U, r²SCAN can turn an insulating oxide or halide with moments into a metal.", "r²SCAN can give a metal moments that are too large, or that the real one lacks, and can choose the wrong order."], "caution": "Some of these results are doubtful; see the notes after them.", "structure": {"cell": {"a": 6.866, "b": 6.992, "c": 6.33}, "sites": [["Bi", "2a", 0, 0, 0], ["Mn", "2b", 0, 0.5, 0.2185], ["As", "2a", 0, 0, 0.4941], ["As", "2b", 0, 0.5, 0.7433], ["O", "4c", 0.1901, 0, 0.6696], ["O", "4c", 0.3204, 0, 0.064], ["O", "4d", 0, 0.1869, 0.3232], ["O", "4d", 0, 0.3235, 0.9276]], "relaxed_in": "r²SCAN", "starting_structure": "a calculated one from the Alexandria database", "slab": {"atoms": 72, "thickness_A": 14.7, "surface_cell": {"a": 6.33, "b": 9.8, "gamma": 90.0}}}, "values": {"surface_energy_J_per_m2": null, "work_function_eV": null}, "ground_state": {"method": "r²SCAN", "program": "dft", "energy_above_hull_meV_per_atom": 169, "magnetic_order": "antiferromagnetic"}, "notes_on_the_results": {"notes": ["The slab, or the cell that it's set against, may not have kept the crystal's state of spins and orbitals. More than 3.5 Å below the face, neighbouring atoms move 2.4 Å against each other as the slab relaxes, so it may no longer be a piece of this crystal. The relaxed slab lies lower in energy than the crystal. So its figures are unreliable, and none is given as a value.", "In r²SCAN+U (U = 1.7 eV on Mn) the crystal is a metal. Here it's relaxed and cut without the U, which our slabs keep only for closed shells, or for magnets with a clear gap. The slab's d or f electrons may still have settled in other orbitals than the crystal's, which isn't checked directly.", "The remaining notes are on the crystal's structure and ground state.", "The crystal's relaxation began in space group I-4m2 with 12 atoms in the primitive cell, and didn't keep that symmetry.", "The ground state's Fermi level lies about 0.4 eV below a gap of about 3.1 eV, with 2 holes between them for every 24 atoms."], "on_the_method": {"known_error": "None applies, since it gives no value."}}, "run_times": {"this_property": ["The learned potential PET-OMat, first guess at the structure, which DFT may not use (24 atoms): 11 s on 4 vCPUs (AMD EPYC).", "The learned potential PET-OMat, screening and relaxations of candidate slabs, 4 runs: from 4.0 min (at most 96 atoms, 1 face) to 14 min (at most 96 atoms, 9 faces) on 16 vCPUs (AMD EPYC), summing to 32 min.", "r²SCAN relaxation in a fixed cell, 4 runs (spin-polarised, cell with vacuum): from 3.9 min (48 atoms, 36 k-points, 10 steps) to 22 min (72 atoms, 24 k-points, 25 steps) on 16 vCPUs (AMD EPYC), summing to 41 min.", "r²SCAN single point, 7 runs (spin-polarised): from 77 s (24 atoms, 672 k-points) to 7.5 min (72 atoms, 54 k-points, cell with vacuum) on 16 vCPUs, summing to 28 min.", "Together these used 27 vCPU-hours.", "These runs were for 4 cuts of its faces together."]}}